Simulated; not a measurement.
{"formula": "BaBON", "space_group": "P2_1/c", "property": "electric field gradients and quadrupole couplings", "method": {"name": "r²SCAN", "program": "dft", "known_error": "In our tests on 74 crystals, 83 quadrupole couplings of various elements lay typically 10% from the measured ones, and within 25% four times in five, though small ones can be far off."}, "notes": ["The gradients are for atoms at rest. Vzz is the tensor's principal value of largest size. A coupling is the size of eQVzz/h, for the isotope's tabulated quadrupole moment Q (Stone, IAEA, INDC(NDS)-0833, 2021). A site's number counts its element's sites in the structure's order.", "The remaining notes are on the crystal's structure and ground state.", "The gap in r²SCAN is typically 20 to 30% too narrow, by our tests."], "structure": {"cell": {"a": 6.846, "b": 8.213, "c": 14.41, "beta": 117.88}, "sites": [["Ba", "4e", 0.1985, 0.1243, 0.3181], ["Ba", "4e", 0.2596, 0.1343, 0.6051], ["Ba", "4e", 0.2633, 0.6112, 0.6091], ["B", "4e", 0.1783, 0.0238, 0.8866], ["B", "4e", 0.1867, 0.7264, 0.893], ["B", "4e", 0.3392, 0.6279, 0.2927], ["O", "4e", 0.1733, 0.1597, 0.9441], ["O", "4e", 0.1896, 0.5948, 0.9565], ["O", "4e", 0.4747, 0.6291, 0.2422], ["N", "4e", 0.0756, 0.6252, 0.4001], ["N", "4e", 0.2766, 0.0305, 0.816], ["N", "4e", 0.288, 0.7156, 0.8238]], "relaxed_in": "r²SCAN", "starting_structure": "a guess, made by putting other elements into another crystal's structure, and relaxing or resizing it with learned potentials"}, "values": {"sites": {"Ba1": {"Vzz_1e21_V_per_m2": 17.1, "asymmetry": 0.49, "isotope": "137Ba", "quadrupole_coupling_size_MHz": 97.8, "highest_NQR_line_MHz": 50.8}, "Ba2": {"Vzz_1e21_V_per_m2": -5.89, "asymmetry": 0.57, "isotope": "137Ba", "quadrupole_coupling_size_MHz": 33.6, "highest_NQR_line_MHz": 17.7}, "Ba3": {"Vzz_1e21_V_per_m2": -16.0, "asymmetry": 0.41, "isotope": "137Ba", "quadrupole_coupling_size_MHz": 91.6, "highest_NQR_line_MHz": 47.1}, "B1": {"Vzz_1e21_V_per_m2": 2.75, "asymmetry": 0.21, "Vzz_axis": "at 89° to its shortest bond (to O)", "isotope": "11B", "quadrupole_coupling_size_MHz": 2.7, "highest_NQR_line_MHz": 1.36}, "B2": {"Vzz_1e21_V_per_m2": 2.74, "asymmetry": 0.24, "Vzz_axis": "at 89° to its shortest bond (to O)", "isotope": "11B", "quadrupole_coupling_size_MHz": 2.69, "highest_NQR_line_MHz": 1.36}, "B3": {"Vzz_1e21_V_per_m2": 2.56, "asymmetry": 0.37, "Vzz_axis": "at 90° to its shortest bond (to O)", "isotope": "11B", "quadrupole_coupling_size_MHz": 2.51, "highest_NQR_line_MHz": 1.28}, "O1": {"Vzz_1e21_V_per_m2": -6.29, "asymmetry": 0.48, "isotope": "17O", "quadrupole_coupling_size_MHz": 3.89, "highest_NQR_line_MHz": 1.12}, "O2": {"Vzz_1e21_V_per_m2": -5.9, "asymmetry": 0.51, "isotope": "17O", "quadrupole_coupling_size_MHz": 3.65, "highest_NQR_line_MHz": 1.05}, "O3": {"Vzz_1e21_V_per_m2": -6.33, "asymmetry": 0.47, "isotope": "17O", "quadrupole_coupling_size_MHz": 3.92, "highest_NQR_line_MHz": 1.13}, "N1": {"Vzz_1e21_V_per_m2": -3.82, "asymmetry": 0.32, "isotope": "14N", "quadrupole_coupling_size_MHz": 1.89, "highest_NQR_line_MHz": 1.57}, "N2": {"Vzz_1e21_V_per_m2": -3.39, "asymmetry": 0.46, "isotope": "14N", "quadrupole_coupling_size_MHz": 1.67, "highest_NQR_line_MHz": 1.45}, "N3": {"Vzz_1e21_V_per_m2": -3.48, "asymmetry": 0.4, "isotope": "14N", "quadrupole_coupling_size_MHz": 1.72, "highest_NQR_line_MHz": 1.46}}}, "ground_state": {"method": "r²SCAN", "program": "dft", "energy_above_hull_meV_per_atom": 0, "magnetic_order": "none"}, "notes_on_the_results": {"notes": ["By Löwdin's projections, B1's p orbital along the axis of Vzz holds 0.56 electrons, and the two across it 0.70 each on average; B2's p orbital along the axis of Vzz holds 0.56 electrons, and the two across it 0.69 each on average; B3's p orbital along the axis of Vzz holds 0.60 electrons, and the two across it 0.69 each on average. These counts move charge from anions to cations, so they compare only between sites with like neighbours, and to about 0.03 electron. In our tests an imbalance of under 0.2 electron followed the gradient poorly."]}, "run_times": {"this_property": ["r²SCAN single point with electric field gradients (48 atoms, 75 k-points): 28 s on 16 vCPUs (AMD EPYC).", "r²SCAN single point (48 atoms, 75 k-points): 44 s on 16 vCPUs (AMD EPYC).", "Together these used 19 vCPU-minutes."]}}